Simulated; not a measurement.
{"formula": "HfCu4Al8", "space_group": "I4/mmm", "property": "orbital make-up of the electronic states", "method": {"name": "r²SCAN, with Löwdin's projections of the states", "program": "our DFT code", "known_error": "In our tests on 61 crystals, our DFT code and VASP agreed within 0.05 eV on a centre and 1 point on a share nine times in ten, but another choice of orbitals often changes a share by 10 to 60% of itself, and typically moves a centre by 0.1 eV, or by 0.3 for an early metal's d and 0.7 for a metal's p."}, "notes": ["Our DFT code projects the states on free atoms' orbitals, made orthogonal by Löwdin's method, and our own script averages over energy, so counts and shares are approximate.", "A shell's centre is the mean energy of the middle 80% of its filled states, over all its element's atoms, and its marks are the means around their 10% and 90% points. Its count includes its share of the bonds, so a formally empty shell has one too.", "Energies are from the Fermi level, and states are counted down to −12 eV, or −17 for Hf 5d and Al 3p. A shell may have gaps between its marks, so its centre is a mean and needn't be a level. Weight in a distant band can pull a mark far out, and the centre too.", "Densities of states are of both spins, and are converged to about 5%, except beside narrow peaks and in dips. Those at the Fermi level are averaged over about 0.1 eV, so beside a steep edge they take in its tail.", "The rest of the states lies in shells that aren't named, such as most elements' outer s, or in no orbital, as between the atoms. Most metals' empty p shells aren't projected on, so their neighbours' counts and shares take in part of that weight.", "These states are calculated without spin–orbit coupling, which would split Hf 5d."], "values": {"filled_shells": {"Hf 5d": {"electrons_per_atom": 3.4, "centre_eV": -2.63, "lower_mark_eV": -6.5, "upper_mark_eV": -0.4}, "Cu 3d": {"electrons_per_atom": 9.7, "centre_eV": -4.65, "lower_mark_eV": -5.8, "upper_mark_eV": -3.4}, "Al 3p": {"electrons_per_atom": 2.4, "centre_eV": -4.72, "lower_mark_eV": -9.0, "upper_mark_eV": -1.3}}, "states_at_the_fermi_level_per_eV_per_atom": 0.27, "mean_states_per_eV_per_atom_in_ranges_from_the_fermi_level": {"−1.5 to 0 eV": 0.25, "−0.3 to 0 eV": 0.26, "0 to 0.3 eV": 0.36, "0 to 1.5 eV": 0.44}, "shares_at_the_fermi_level_percent": {"Al 3p": 38, "Hf 5d": 25, "Cu 3d": 7, "the rest": 30}, "states_at_the_fermi_level_per_eV_per_atom_of_its_element": {"Hf 5d": 0.88, "Cu 3d": 0.061, "Al 3p": 0.17}}, "structure": {"cell": {"a": 8.637, "c": 5.016}, "sites": [["Hf", "2a", 0, 0, 0], ["Cu", "8f", 0.25, 0.25, 0.25], ["Al", "8i", 0.3454, 0, 0], ["Al", "8j", 0.2853, 0.5, 0]], "relaxed_in": "r²SCAN", "starting_structure": "a calculated one, made by putting other elements into a structure from the Materials Project or the Crystallography Open Database and relaxing it with the learned potential PET-OMat"}, "ground_state": {"method": "r²SCAN", "program": "our DFT code", "energy_above_hull_meV_per_atom": 48, "magnetic_order": "none"}, "notes_on_the_results": {"notes": ["Within 1.5 eV of the Fermi level the density of states, per eV and atom and averaged over about 0.1 eV, is highest (0.52) at +0.75 eV. Within 1.5 eV of the Fermi level it is lowest (0.22) at −0.55 eV."]}, "run_times": {"this_property": ["Our DFT code, r²SCAN single point with density of states (13 atoms, 8×8×8 k-mesh, 15×15×15 k-mesh for the density of states): 28 s on 16 vCPUs (AMD EPYC)."]}}